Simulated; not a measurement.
{"formula": "Zr2MnZn", "space_group": "P4/mmm", "property": "relaxed structure and formation energy", "method": {"name": "r²SCAN", "program": "dft", "known_error": "On magnetic metals in our tests, it missed measured formation enthalpies by 0.08 eV per atom and volumes by 2% on average. Its competing phases and elements may have used any of our builds. Put on one zero, their energies agreed within 0.13 meV per atom in nine of ten, but about one magnetic run in fifty ended in another state."}, "notes": ["A learned potential took the relaxation's first steps, and DFT finished it. No distortion of lower symmetry was looked for, except any that an order of spins or orbitals brings, so the crystal may be unstable against one.", "The hull is built from a list of measured and predicted phases of these elements, in the same method. Most of those were relaxed by a learned potential and then loosely by DFT, which in a few left the potential's cell as it was.", "In our tests the cohesive energies of 22 transition metals missed by 0.4 eV per atom on average, and a compound carries its elements' errors in proportion.", "The states at the Fermi level are averaged over about 0.1 eV.", "The formation energy is relative to ω-Zr (lower in r²SCAN than its usual form), antiferromagnetic δ-Mn (lower in r²SCAN than its usual form) and hcp Zn.", "Our list of phases has no other structure of this formula, so none was compared.", "r²SCAN can give a metal moments that are too large, or that the real one lacks, and can choose the wrong order."], "structure": {"cell": {"a": 4.797, "c": 3.248}, "sites": [["Zr", "2e", 0, 0.5, 0.5], ["Mn", "1a", 0, 0, 0], ["Zn", "1c", 0.5, 0.5, 0]], "relaxed_in": "r²SCAN", "before_relaxation": {"source": "a calculated one from the Alexandria database", "space_group": "P4/mmm", "cell": {"a": 4.572, "c": 3.326}, "sites": [["Zr", "2e", 0, 0.5, 0.5], ["Mn", "1a", 0, 0, 0], ["Zn", "1c", 0.5, 0.5, 0]]}}, "values": {"formation_energy_eV_per_atom": -0.131, "energy_above_hull_meV_per_atom": 94, "cohesive_energy_eV_per_atom": 4.15, "band_gap_eV": 0.0, "states_at_fermi_level_per_eV_per_atom": 0.92, "unenhanced_sommerfeld_coefficient_mJ_per_K2_per_mol_of_atoms": 2.18, "density_g_per_cm3": 6.73, "volume_Å3_per_atom": 18.68, "magnetic_order": "ferromagnetic", "kind_of_order_is_decided_in_this_method": true, "net_moment_μB_per_formula_unit": 1.84, "dimensions_of_bonding": 3, "is_polar": false, "nearest_neighbours_Å": {"Zr–Mn": 2.9, "Zr–Zn": 2.9}, "neighbours": {"Zr": "4 Mn at 2.90 Å, 4 Zn at 2.90 Å and 6 Zr (2 at 3.25 and 4 at 3.39 Å)", "Mn": "8 Zr at 2.90 Å, 2 Mn at 3.25 Å and 4 Zn at 3.39 Å", "Zn": "8 Zr at 2.90 Å, 2 Zn at 3.25 Å and 4 Mn at 3.39 Å"}, "lowest_mixture_of_other_formulas": [{"formula": "ZrZn", "space_group": "Pm-3m", "share_of_atoms": 0.5, "formation_energy_eV_per_atom": -0.322, "structure_is_from": "the Materials Project"}, {"formula": "ZrMn2", "space_group": "P6_3/mmc", "share_of_atoms": 0.375, "formation_energy_eV_per_atom": -0.171, "structure_is_from": "the Materials Project"}, {"formula": "Zr", "share_of_atoms": 0.125}], "energy_above_that_mixture_meV_per_atom": 94}, "run_times": {"relaxation_and_ground_state": ["The learned potential PET-OMat, first guess at the structure, which DFT may not use (4 atoms): 9 s on 4 vCPUs (AMD EPYC).", "r²SCAN single point, 2 runs (4 atoms, spin-polarised): 9 s (175 k-points) and 16 s (588 k-points, light settings) on 4 vCPUs (Intel Xeon).", "r²SCAN relaxation (4 atoms, 512 k-points, spin-polarised, 7 steps): 33 s on 4 vCPUs (Intel Xeon).", "r²SCAN relaxation, 3 runs (spin-polarised): from 16 s (8 atoms, 252 k-points, 5 steps) to 21 s (8 atoms, 240 k-points, 7 steps) on 16 vCPUs (Intel Xeon), summing to 55 s.", "r²SCAN single point, 11 runs (spin-polarised): from 9 s (4 atoms, 588 k-points, light settings) to 70 s (8 atoms, 576 k-points) on 4 vCPUs (Intel Xeon), summing to 5.4 min.", "r²SCAN single point, 2 runs (16 atoms, 144 k-points, spin-polarised, light settings): 18 to 34 s each on 16 vCPUs (Intel Xeon).", "r²SCAN single point with band energies (4 atoms, 2,816 k-points, bands at 284 k-points, spin-polarised): 11 s on 16 vCPUs (Intel Xeon).", "Together these used 58 vCPU-minutes."]}}